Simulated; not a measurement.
{"formula": "Sr2HfS4", "space_group": "Pbam", "property": "lattice thermal conductivity", "of": {"temperature_K": 300}, "method": {"name": "the phonons' Boltzmann equation with three-phonon, four-phonon and isotope scattering, and wave-like tunnelling between branches, on forces from r²SCAN+rVV10", "program": "The DFT code, phono3py 4.13 and FourPhonon 1.3, with our own scripts for the force constants", "known_error": "In our test of r²SCAN near 300 K on 7 crystals with such strongly damped phonons, it was typically a factor of 1.4 from the measured value, and mostly too low."}, "notes": ["The crystal is taken as perfectly ordered, and any mixing of its elements on one kind of site, as in a solid solution, would usually lower the conductivity, and greatly if their masses differ widely.", "The conductivity is a mean over directions, for the perfect lattice as it is at 0 K, whether or not that survives to this temperature.", "The force constants were fitted to the forces in 100 randomly displaced supercells, with Born charges found by perturbation theory with r²SCAN.", "The strongest bonds set the cubic forces' share, which says little of a loosely held atom.", "The carriers' medians are weighted by the heat that each mode carries, and that of the free path needn't be the product of the other two. These medians follow whichever modes still carry the heat, so more scattering can raise them.", "Branches are counted from the lowest at each wavevector.", "The phonons' mesh has 525 wavevectors, and a listed mode's share of the heat is that of all its equivalent wavevectors together. The modes nearest Γ also stand for the longer waves that the mesh misses, so their shares, and those of the lowest frequencies, depend on the mesh.", "Tunnelling between branches is in the conductivity, and is left out of the shares of the heat and of the medians.", "Wavevectors q are in the reciprocal axes of the conventional cell.", "The values leave out spin–orbit coupling.", "The remaining notes are on the crystal's structure and ground state.", "The gap in r²SCAN+rVV10 is typically 20 to 30% too narrow, by our tests."], "caution": "Some of these results are doubtful; see the notes after them.", "values": {"conductivity_W_per_m_K": 2.7, "conductivity_by_axis_W_per_m_K": null, "isotopically_pure_conductivity_W_per_m_K": 2.7, "conductivity_in_100_nm_grains_W_per_m_K": 2.0, "frequency_below_which_heat_is_carried_in_100_nm_grains_cm-1": {"50%": 68, "90%": 155}, "percent_of_heat_by_the_lowest_three_branches_in_100_nm_grains": 34, "lattice_thermal_diffusivity_mm2_per_s": 1.7, "isochoric_heat_capacity_MJ_per_m3_K": 1.56, "heat_carriers": {"median_free_path_nm": 13, "median_speed_km_per_s": 2.2, "median_lifetime_ps": 6.5, "percent_of_heat_capacity_that_carries_half_the_heat": 1.8}, "frequency_below_which_heat_is_carried_cm-1": {"50%": 51, "90%": 143}, "percent_of_heat_by_frequency_cm-1": {"0 to 20": 15, "20 to 40": 25, "40 to 60": 17, "60 to 80": 11, "80 to 100": 9, "100 to 120": 8, "120 to 140": 5, "140 to 160": 5, "160 to 180": 2, "over 180": 4}, "percent_of_heat_by_branch": {"1": 21, "2": 15, "3": 12, "4": 11, "5": 4, "6": 4, "7 to 42": 35}, "modes_that_carry_the_most_heat": [{"branch": 1, "at": "q = (0, 0, 1/15)", "equivalent_wavevectors": 2, "frequency_cm-1": 16, "speed_km_per_s": 2.7, "lifetime_ps": 320, "percent_of_heat": 7.7}, {"branch": 3, "at": "q = (0, 1/5, 0)", "equivalent_wavevectors": 2, "frequency_cm-1": 23, "speed_km_per_s": 4.0, "lifetime_ps": 59, "percent_of_heat": 3.1}, {"branch": 2, "at": "q = (1/7, 0, 1/15)", "equivalent_wavevectors": 4, "frequency_cm-1": 24, "speed_km_per_s": 2.6, "lifetime_ps": 47, "percent_of_heat": 2.0}, {"branch": 4, "at": "q = (1/7, 0, 0)", "equivalent_wavevectors": 2, "frequency_cm-1": 30, "speed_km_per_s": 4.5, "lifetime_ps": 24, "percent_of_heat": 2.0}, {"branch": 4, "at": "q = (1/7, 1/5, 0)", "equivalent_wavevectors": 4, "frequency_cm-1": 40, "speed_km_per_s": 4.4, "lifetime_ps": 16, "percent_of_heat": 1.9}, {"branch": 3, "at": "q = (0, 0, 1/15)", "equivalent_wavevectors": 2, "frequency_cm-1": 28, "speed_km_per_s": 4.9, "lifetime_ps": 24, "percent_of_heat": 1.9}, {"branch": 1, "at": "q = (1/7, 0, 1/15)", "equivalent_wavevectors": 4, "frequency_cm-1": 23, "speed_km_per_s": 2.6, "lifetime_ps": 37, "percent_of_heat": 1.5}, {"branch": 2, "at": "q = (1/7, 0, 0)", "equivalent_wavevectors": 2, "frequency_cm-1": 18, "speed_km_per_s": 2.7, "lifetime_ps": 47, "percent_of_heat": 1.4}], "heat_capacity_weighted_anharmonic_linewidth_percent_of_frequency": 4.0, "cubic_forces_at_classical_thermal_displacements_percent_of_harmonic": 18, "four_phonon_percent_of_heat_carrying_phonons_scattering": 12, "tunnelling_percent_of_conductivity": 8}, "structure": {"cell": {"a": 7.314, "b": 11.854, "c": 3.977}, "sites": [["Sr", "4g", 0.089, 0.3194, 0], ["Hf", "2b", 0, 0, 0.5], ["S", "4g", 0.2208, 0.0505, 0], ["S", "4h", 0.1231, 0.8033, 0.5]], "relaxed_in": "r²SCAN+rVV10", "starting_structure": "a calculated one from the Alexandria database"}, "ground_state": {"method": "r²SCAN+rVV10", "program": "dft", "energy_above_hull_meV_per_atom": 30, "magnetic_order": "none"}, "notes_on_the_results": {"notes": ["The values by direction aren't settled, since the mesh of phonons is too coarse for them.", "The conductivity would be 19% higher without four-phonon scattering, and 2% lower in the relaxation-time approximation.", "Our own correction for the longest sound waves, which phono3py's mesh samples poorly, gives 11% of the conductivity.", "The grains' walls are taken to scatter every phonon. The conductivity in grains includes 0.21 W/(m K) of tunnelling, which was calculated again with the walls' scattering added to the modes' widths.", "Tunnelling isn't calculated again for the mean values without four-phonon scattering and with one isotope of each element, but is held at 0.20 W/(m K).", "By the fitted force constants, the lowest optical mode at Γ is 28 cm⁻¹, moving the atoms mostly along c, with 98% of its kinetic energy on Hf; and the lowest mode of the waves that double the cell, at q = (1/2, 1/2, 0), is 25 cm⁻¹, moving the atoms mostly along c, with 98% of its kinetic energy on Hf. Under 40 cm⁻¹ the fit can be off by tens of cm⁻¹, and can hide a weak instability. A mode can be low because its atoms are heavy, so these shares needn't show which atom is held most loosely.", "At 300 K its phonons are strongly damped. Heat then also shifts their frequencies, which is left out, and can change the value by a third or more.", "A separate calculation of its harmonic spectrum, by frozen waves, found no imaginary mode at its own wavevectors."]}, "run_times": {"this_property": ["Drawing of randomly displaced supercells: 1 s on 4 vCPUs (AMD EPYC).", "r²SCAN+rVV10 single point, 104 runs: from 11 s (42 atoms, 2×2×2 k-mesh) to 64 s (70 atoms, 16 k-points) on 16 vCPUs (AMD EPYC), summing to 32 min.", "r²SCAN DFPT permittivity and Born charges with their ground state (14 atoms, 48 k-points, further k-points of its own for the field's response): 37 s on 16 vCPUs (AMD EPYC).", "phono3py and FourPhonon, phonon Boltzmann transport with three-phonon scattering and randomly sampled four-phonon processes, after a fit of force constants to given forces (14 atoms, 525 three-phonon q-points): 3.2 min on 16 vCPUs (AMD EPYC).", "Together these used 9.6 vCPU-hours."]}}